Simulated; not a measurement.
{"formula": "Pb4CrSb3O13", "space_group": "R3m", "property": "effective masses", "method": {"name": "r²SCAN+U without spin–orbit coupling or phonons, as the bare bands' conductivity masses, averaged over each edge's carriers at 300 K", "program": "The DFT code and BoltzTraP2 26.3.1"}, "notes": ["A carrier's mass is the harmonic mean over directions.", "The distance to the next band is the least at one k-point, among the states within 0.1 eV of the edge.", "The masses are averaged over magnetic domains.", "Spin–orbit coupling on its heavy atoms can change the masses markedly.", "The moments are held in their order, which a real crystal may have lost at 300 K. Another order, even of nearly the same energy, can halve or double a heavy mass.", "These masses can depend strongly on the U, and with the same U two codes differed by a quarter in one of our tests. Real carriers in such a crystal may hop as small polarons, which are left out.", "The remaining notes are on the crystal's structure and ground state.", "In our tests on oxides, the gap in r²SCAN with a U missed measured ones by 0.5 eV on average, and was about as often too wide as too narrow.", "With spin–orbit coupling a gap in r²SCAN+U is usually too narrow, so it needn't be nearer the real one than the gap without.", "r²SCAN+U can choose the wrong magnetic order, or give one to a crystal that really has none."], "caution": "Some of these results are doubtful; see the notes after them.", "structure": {"cell": {"a": 7.445, "c": 18.005}, "sites": [["Pb", "3a", 0, 0, 0], ["Pb", "9b", 0.1643, 0.8357, 0.8364], ["Cr", "3a", 0, 0, 0.5015], ["Sb", "9b", 0.1662, 0.8338, 0.3357], ["O", "3a", 0, 0, 0.1261], ["O", "9b", 0.1305, 0.8695, 0.441], ["O", "9b", 0.1318, 0.8682, 0.6924], ["O", "9b", 0.2001, 0.7999, 0.2295], ["O", "9b", 0.2029, 0.7971, 0.9799]], "relaxed_in": "r²SCAN+U (U = 1 eV on Cr)", "starting_structure": "a calculated one from the Materials Project"}, "values": {"electron_mass_mₑ": 0.31, "electron_masses_by_direction_mₑ": {"in the ab plane": 0.32, "along c": 0.3}, "electron_density_of_states_mass_mₑ": 0.31, "effective_density_of_conduction_states_at_300_K_per_cm3": 4.3e+18, "distance_to_the_next_conduction_band_of_its_spin_eV": 1.43, "hole_mass_mₑ": 3.6, "hole_masses_by_direction_mₑ": {"in the ab plane": 2.7, "along c": 11}, "hole_density_of_states_mass_mₑ": 5.3, "effective_density_of_valence_states_at_300_K_per_cm3": 3e+20, "distance_to_the_next_valence_band_of_its_spin_eV": 0.05}, "ground_state": {"method": "r²SCAN+U", "program": "dft", "energy_above_hull_meV_per_atom": 0, "magnetic_order": "antiferromagnetic"}, "notes_on_the_results": {"notes": ["The gap of these bands, 1.04 eV, is well under HSE06's, 1.90, but HSE06 can overstate the gaps of such compounds, so either may be the nearer.", "The magnetic cell is twice as large as the crystal's primitive cell. That folds the bands, so the next band can be the same one, brought from another wavevector.", "The remaining notes are on the crystal's structure and ground state.", "The spins lie 7.4 Å or more apart and hardly couple, so they would be paramagnetic at all but the lowest temperatures.", "The ground state's band edges weren't searched for again with spin–orbit coupling, so its gap with that may be too wide."], "on_the_method": {"known_error": "We have no test on magnets or on bands as narrow as its holes', whose masses depend strongly on the functional and the U, and whose real carriers often hop as small polarons."}}, "run_times": {"this_property": ["r²SCAN+U single point with band energies, 7 runs (42 atoms, 64 k-points, spin-polarised): from 63 s (bands at 1 k-point) to 15 min (bands at 320 k-points) on 16 vCPUs (Intel Xeon), summing to 52 min.", "BoltzTraP2, band interpolation and Boltzmann transport (42 atoms, 8 bands, 568 irreducible k-points): 11 s on 4 vCPUs (AMD EPYC).", "Together these used 14 vCPU-hours."]}}